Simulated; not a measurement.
{"formula": "TeO2", "space_group": "Fdd2", "property": "point defect", "of": {"defect": "O vacancy"}, "method": {"name": "r²SCAN supercell at one k-point, searched from several starting structures in PBEsol, corrected for its size, and set against HSE06's band edges", "program": "VASP 6.6.1, with our DFT code for the band edges and the permittivity, and pydefect 0.10.1 for the correction", "known_error": "Seven anion vacancies' levels were 0.6 eV from measured ones on average; formation energies were 0.5 eV off for Schottky and Frenkel pairs, nearly all in halides, and a like calculation of neutral oxygen vacancies was 0.8 eV off."}, "notes": ["Charges from +2 to −4 were calculated, in a supercell of 54 atoms whose images lie 10.0 Å apart. There, at one mean-value k-point, away from Γ, VASP relaxed 21 defect structures with PBEsol, and then, with r²SCAN, the best at each charge that the defect held. A relaxation stops, often at its first step in the second functional, once it is predicted to gain under 4 meV more in the first or 8 meV in the second, and that gain is counted. One that runs out of steps may have up to 50 meV left. The size correction (after Kumagai and Oba) uses a static permittivity of 5 to 28 by axis.", "The remaining notes are on the crystal's structure and ground state.", "The gap in r²SCAN is typically 20 to 30% too narrow, by our tests."], "caution": "Some of these results are doubtful; see the notes after them.", "values": {"host_band_gap_eV": 4.4, "stable_charges": [2, 1, 0], "further_charges_may_be_stable": true, "transition_levels": [{"charges": "+2/+1", "above_valence_band_eV": 1.83, "below_conduction_band_eV": 2.57}, {"charges": "+1/0", "above_valence_band_eV": 1.87, "below_conduction_band_eV": 2.53}], "formation_energy_with_fermi_level_at_valence_band_top_eV": {"+2": -2.54, "+1": -0.71, "0": 1.16}, "formation_energy_with_fermi_level_in_mid_gap_eV": 1.16, "growth_for_these_energies": {"favours_the_defect": "most", "chemical_potentials_from_elements_at_0_K_eV": {"O": -1.56}, "in_equilibrium_with": ["elemental Te"]}, "opposite_growth": {"chemical_potentials_from_elements_at_0_K_eV": {"O": -1.1}, "in_equilibrium_with": ["O₂ gas at 1000 K and 1 bar"], "adds_to_formation_energy_eV": 0.46}, "unpaired_electrons": {"+2": 0, "+1": 1, "0": 0}, "capture_of_a_carrier": {"charge_before": 1, "captures": "electron", "zero_phonon_line_eV": 2.53, "relaxation_energy_eV": 0.83, "mean_phonon_energy_meV": 54, "huang_rhys_factor": null, "classical_barrier_to_nonradiative_capture_eV": 0.87, "emission_peak_if_radiative_eV": 1.7, "emission_width_at_300_K_eV": 0.56}}, "structure": {"cell": {"a": 8.207, "b": 10.389, "c": 4.496}, "sites": [["Te", "8a", 0, 0, 0], ["O", "16b", 0.1015, 0.1879, 0.9641]], "relaxed_in": "r²SCAN", "starting_structure": "a calculated one from the Alexandria database"}, "ground_state": {"method": "r²SCAN", "program": "our DFT code", "energy_above_hull_meV_per_atom": 15, "magnetic_order": "none"}, "notes_on_the_results": {"notes": ["Aligned by the mean electrostatic potential, HSE06's valence-band top lies 0.55 eV below r²SCAN's, and its conduction-band bottom 0.31 eV above r²SCAN's, whose gap is 3.54 eV with the supercell's settings. These values leave out spin–orbit coupling, which narrows the ground state's gap by 0.04 eV. Unless it is said below, a deep level stays put while those edges move, so its depth changes by that edge's shift.", "At a charge of +2, one Te atom nearby moves 1.1 Å away from the site, and then has 3 O at 1.86 to 2.15 Å. At a charge of +1, with one unpaired electron and 57% of the atoms' spin on one Te, its 2 nearest Te (at first 1.89 to 2.13 Å away) move about 0.1 Å outwards. At a charge of 0, its 2 nearest Te (at first 1.89 to 2.13 Å away) move about 0.1 Å inwards. At a charge of −4, one O atom nearby moves 1.4 Å away from the site, and then has 2 Te at 1.87 to 2.22 Å, while one other O atom moves 0.9 Å away from the site.", "At a charge of −2 it or the atoms near it can rearrange, but the best such structure that was found misses being stable by 0.31 eV where it comes nearest: one O atom nearby moves 1.0 Å away from the site, and then has 2 Te at 1.98 to 2.09 Å and 1 O at 2.40 Å, while one other O atom moves 0.6 Å away from the site.", "At a charge of +1 the defect can capture an electron from the conduction-band bottom, which frees 2.53 eV. The atoms then move, by 6.0 amu^½ Å in mass-weighted distance, and give 0.83 eV to phonons, so the emission peaks at 1.70 eV. Of that relaxation, 0.32 eV is the correction for the cell's size, mostly for the ions' polarisation beyond it. The motion and its forces are only those within the cell. By the forces that set off that motion, the phonons' mean energy is 54 meV, and so the Huang–Rhys factor is 15. That makes the band 0.50 eV wide at half its height in the cold, and 0.56 eV at 300 K. The two states' parabolas cross 0.87 eV up, which is the classical barrier to capture without light. Any error in HSE06's gap passes into these energies. Stiff modes rule the phonons' mean energy, and far softer ones the atoms' motion, so that Huang–Rhys factor can't be trusted. The electron is taken from its band's edge, though by this method it first traps itself in this crystal, by 0.81 eV, which would lower the zero-phonon line by as much. In our tests in GaN, this method's emission peaks were 0.15 to 0.9 eV too low.", "At a charge of −2 and −4 at least one starting structure didn't settle, or rearranged the whole cell, and is left out. At a charge of −4 the defect has more electrons than its kind usually holds. The extra electrons may be trapped on the host's atoms beside it, and no run shows whether they would be lower if trapped far away.", "A charge more negative than −2 would be unusual for this defect, and isn't counted. Whether a charge more negative than 0 is stable isn't known, since that turns on an energy that this method can't give.", "These numbers aren't settled, and are only for information. With the Fermi level at the valence-band top, the formation energy came out at 4.71 eV at a charge of −1, 7.39 eV at −2, 10.61 eV at −3 and 12.99 eV at −4. Counted from the valence-band top, the runs put the level (0/−4) at 2.96 eV.", "O₂ is taken as no richer than at 1000 K and 1 bar, and all else is at 0 K. With the Fermi level less than 1.27 eV above the valence-band top its energy is below zero, so it would form until it had pushed the Fermi level back.", "The charge +1 is stable by only 0.02 eV, which is within this method's error, so it may not be stable at all. Only the nearest neighbours are listed, so longer bonds may be left out. HSE06 often makes so wide a gap too narrow, by a few tenths of an eV or, in the widest, by over 2 eV, so levels may lie further from one edge or both than is given, and one just inside the true gap may be missed. The edges' error also passes into the formation energies of charged states, and of those with a shallow or localised carrier.", "The remaining notes are on the crystal's structure and ground state.", "The crystal lies 15 meV per atom above another structure of this formula, a measured one (COD 1520934) in space group P2_12_12_1.", "Another structure of this formula, a measured one (COD 1530871) in space group P4_32_12, lies 14 meV per atom below the crystal."]}, "run_times": {"this_property": ["Our DFT code, r²SCAN single point (6 atoms, 5×5×5 k-mesh): 5 s on 4 vCPUs (AMD EPYC).", "Our DFT code, HSE06 single point with band energies (6 atoms, 75 k-points, bands at 3 k-points): 23 s on 16 vCPUs (AMD EPYC).", "Our DFT code, r²SCAN single point with band energies (6 atoms, 7×7×7 k-mesh, bands at 4 k-points): 8 s on 4 vCPUs (AMD EPYC).", "Our DFT code, r²SCAN DFPT Γ-point phonons, permittivity and Born charges with their ground state (6 atoms, 5×5×5 k-mesh, further k-points of its own for the field's response): 11 s on 16 vCPUs (AMD EPYC).", "pydefect, finite-size charge corrections, 23 runs: 2 to 3 s each on 4 vCPUs, summing to 64 s.", "Its runs, timed or not, include those on the perfect crystal, and any on an element, but not those behind its hull of competing phases."]}}